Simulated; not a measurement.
{"material": "amorphous Zr₅₇Ta₄₃ oxide", "nominal_atomic_percent": {"O": 68.9, "Ta": 13.37, "Zr": 17.73}, "how_its_cells_were_made": "The learned potential PET-MAD-S 1.6 cooled 6 melts of about 102 atoms (starting temperature 3700 to 4500 K) at 81 to 99 K/ps, with its pressure corrected to DFT's, to 45% of their starting temperature, and then to 300 K in a few ps. VASP, in r²SCAN+rVV10 without spin, then relaxed each glass's atoms and volume at 0 K. Springs kept the hot anions from pairing. So fast a quench leaves more disorder than a real glass has, and the composition may really crystallise or unmix.", "cell": "Number 5 of 6. One cell's values scatter about the glass's.", "atoms_in_the_cell": {"O": 71, "Ta": 14, "Zr": 18}, "structure": {"method": "A learned potential's quench, last relaxed in r²SCAN+rVV10 by our DFT code.", "cubic_cell_side_angstrom": 11.01, "positions_angstrom": {"O": [[7.12, 4.72, 0.14], [7.89, 4.19, 8.18], [2.42, 3.68, 2.96], [2.91, 0.25, 2.84], [1.03, 4.99, 8.5], [4.75, 0.5, 10.59], [9.59, 7.9, 4.19], [9.67, 4.41, 10.14], [8.47, 7.69, 9.26], [3.24, 7.08, 0.87], [6.33, 6.57, 8.94], [10.57, 2.55, 1.89], [4.58, 9.75, 4.51], [0.29, 8.06, 6.97], [4.46, 7.25, 4.61], [0.04, 2.07, 9.68], [2.84, 8.47, 2.93], [8.86, 10.23, 3.07], [4.17, 4.52, 0.39], [1.79, 3.15, 6.72], [7.28, 0.02, 5.05], [0.53, 7.49, 10.74], [7.26, 2.01, 6.63], [5.81, 8.13, 7.08], [4.28, 5.59, 2.84], [9.31, 6.42, 6.93], [5.63, 2.64, 1.14], [0.2, 0.2, 2.43], [6.95, 5.83, 6.26], [4.99, 8.32, 10.16], [7.29, 0.23, 1.45], [8.03, 3.74, 4.94], [0.25, 2.98, 4.35], [1.19, 6.42, 2.32], [2.27, 9.73, 0.51], [1.06, 0.38, 7.61], [5.97, 6.75, 1.07], [2.79, 1.7, 0.86], [2.83, 7.97, 6.69], [4.97, 9.74, 1.78], [6.83, 5.76, 3.35], [7.17, 9.46, 10.52], [8.26, 0.27, 8.89], [9.19, 5.24, 2.23], [5.38, 0.92, 3.46], [6.38, 2.31, 9.56], [1.33, 5.88, 5.28], [0.04, 9.51, 8.98], [2.42, 3.26, 9.61], [9.86, 5.31, 4.88], [4.72, 1.68, 5.81], [0.95, 8.46, 4.56], [5.57, 3.64, 3.89], [1.11, 4.34, 0.58], [10.94, 11.0, 4.94], [6.07, 10.93, 7.82], [6.69, 8.32, 3.13], [10.11, 3.26, 6.8], [3.8, 4.66, 6.0], [9.62, 0.65, 6.98], [8.21, 9.05, 6.9], [4.39, 3.23, 8.43], [8.29, 2.06, 3.14], [8.46, 7.65, 0.84], [9.79, 10.61, 10.99], [8.47, 1.98, 10.98], [3.58, 5.94, 8.5], [2.84, 9.29, 8.78], [2.22, 1.71, 4.67], [10.88, 8.79, 1.87], [2.59, 10.31, 5.78]], "Ta": [[0.49, 3.88, 9.93], [3.6, 10.85, 1.03], [6.73, 7.63, 10.54], [1.5, 9.47, 7.57], [2.83, 4.32, 8.0], [10.62, 9.72, 3.61], [7.84, 10.89, 6.93], [3.03, 8.56, 4.89], [10.81, 6.98, 5.5], [1.53, 7.95, 1.27], [3.79, 0.53, 4.6], [7.97, 3.6, 10.03], [8.8, 4.53, 6.5], [7.48, 7.32, 7.51]], "Zr": [[5.45, 5.46, 4.87], [1.42, 1.88, 2.62], [6.91, 0.42, 10.5], [8.34, 6.96, 2.73], [5.79, 4.5, 1.78], [2.62, 5.21, 1.57], [5.6, 1.83, 7.64], [4.27, 2.67, 10.62], [9.33, 0.89, 1.63], [2.14, 4.07, 4.94], [9.86, 8.57, 10.62], [6.68, 10.29, 3.13], [4.31, 7.79, 8.38], [6.75, 2.13, 4.56], [4.74, 7.67, 2.45], [10.31, 0.38, 9.03], [9.56, 3.74, 3.39], [0.31, 1.66, 6.1]]}}, "density": {"method": "The volume that VASP's r²SCAN+rVV10 gave after the learned potential's quench.", "known_error": "It was 4% from the measured density (root mean square) in 45 oxide glasses and dense films.", "g_per_cm3": 6.61}, "thermal_conductivity": {"method": "Calculated by the harmonic theory of Allen and Feldman, in r²SCAN+rVV10 without spin, by our plane-wave PAW DFT code. That relaxed the cell's atoms again at its volume, to 0.003 eV/Å, and found its force constants by perturbation theory, at 500 eV and Γ. They were interpolated to 4×4×4 wavevectors, with the long-ranged forces of the Born charges. A mode's diffusivity sums its couplings to the others by the heat flux, and we gave that sum's delta function a Gaussian's standard deviation of 1.1 meV, which is four spacings of the lower half of the modes. The modes have Bose–Einstein statistics, and the structure is frozen at every temperature. Anharmonicity, the long free paths of sound waves, any electrons' heat and a film's interfaces are left out.", "known_error": "It usually reads low, and it failed its check on films. For about 55 bulk oxide glasses at room temperature, it gave a median 0.8 of the measured value, and 0.65 to 1.1 for eight in ten. About a quarter of those were measured as diffusivities, which we multiplied by our own heat capacities. For 19 oxide and nitride films the median was 0.8 too, but that range was 0.5 to 1.6, and it predicted the changes between one laboratory's films no better than assuming none. In–Zn and In–Ga–Zn oxides read 0.45 to 0.75, and no oxide of Hf or Zr could be checked. Other temperatures are nearly unchecked, and the cold values can be much lower still, as Si₃N₄'s was at 100 K.", "at_300_k_w_per_m_k": 0.844, "along_x_y_and_z_at_300_k_w_per_m_k": [0.845, 0.871, 0.815], "by_temperature_w_per_m_k": {"100 K": 0.412, "150 K": 0.575, "200 K": 0.695, "250 K": 0.781, "300 K": 0.844, "400 K": 0.923, "500 K": 0.968, "600 K": 0.995}}, "dielectric_response": {"method": "Perturbation theory in r²SCAN+rVV10 by our DFT code, on a shifted 2×2×2 mesh, with the ions' part from the harmonic modes at Γ. One soft mode can dominate that part in a cell.", "known_error": "These weren't themselves checked against measurements. In 356 oxide cells both constants were a median 2% above those of a method in VASP, whose static constant erred by about 25% against measured oxides. That one was 1.6 to 1.8 times too high for five of nine films with much La or Zr, and only 0.4 to 0.6 of the four highest measured constants, those of Nb₂O₅, SrTa₂O₆, LaLuO₃ and a bismuth borate.", "electronic_dielectric_constant": 4.53, "static_dielectric_constant": 20.0, "mean_born_charges_e": {"O": -2.51, "Ta": 5.92, "Zr": 5.28}}, "run_times": ["r²SCAN+rVV10 relaxation, perturbation theory with a field and Allen–Feldman sums in our DFT code (103 atoms): 623 s on 16 vCPUs (AMD EPYC)."]}